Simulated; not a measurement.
{"formula": "C28H18N4O4S4", "space_group": "P-1", "property": "electric field gradients and quadrupole couplings", "method": {"name": "r²SCAN+rVV10", "program": "dft", "known_error": "In our tests on 74 crystals, 83 quadrupole couplings of various elements lay typically 10% from the measured ones, and within 25% four times in five, though small ones can be far off."}, "notes": ["The gradients are for atoms at rest. Vzz is the tensor's principal value of largest size. A coupling is the size of eQVzz/h, for the isotope's tabulated quadrupole moment Q (Stone, IAEA, INDC(NDS)-0833, 2021). A site's number counts its element's sites in the structure's order.", "Our tests had no ²H, and no ¹⁴N in a molecule. Where water or a CH₃, NH₃ or NH₄ group turns, a measured coupling is an average, and can be far smaller."], "caution": "Some of these results are doubtful; see the notes after them.", "structure": {"cell": {"a": 5.255, "b": 8.506, "c": 14.138, "alpha": 80.17, "beta": 86.37, "gamma": 84.47}, "sites": [["C", "2i", 0.0192, 0.0069, 0.0504], ["C", "2i", 0.0691, 0.9062, 0.4123], ["C", "2i", 0.084, 0.0358, 0.2423], ["C", "2i", 0.096, 0.4769, 0.6572], ["C", "2i", 0.1133, 0.047, 0.7804], ["C", "2i", 0.1018, 0.0565, 0.3467], ["C", "2i", 0.1445, 0.0612, 0.8749], ["C", "2i", 0.2195, 0.0869, 0.0753], ["C", "2i", 0.2516, 0.102, 0.1699], ["C", "2i", 0.2547, 0.5334, 0.7941], ["C", "2i", 0.3375, 0.119, 0.3669], ["C", "2i", 0.3716, 0.4284, 0.629], ["C", "2i", 0.4473, 0.4189, 0.7883], ["C", "2i", 0.4705, 0.4964, 0.9545], ["H", "2i", -0.003, 0.3727, 0.6904], ["H", "2i", -0.0036, 0.5403, 0.5948], ["H", "2i", 0.0575, 0.8573, 0.6356], ["H", "2i", 0.2458, 0.1, 0.7248], ["H", "2i", 0.3009, 0.126, 0.8896], ["H", "2i", 0.3537, 0.1414, 0.0209], ["H", "2i", 0.3817, 0.3469, 0.577], ["H", "2i", 0.4071, 0.167, 0.1859], ["H", "2i", 0.4705, 0.5348, 0.5999], ["O", "2i", 0.0847, 0.587, 0.7248], ["O", "2i", 0.5034, 0.3425, 0.7115], ["N", "2i", 0.0373, 0.7873, 0.4626], ["N", "2i", 0.4771, 0.8315, 0.6161], ["S", "2i", 0.215, 0.6181, 0.899], ["S", "2i", 0.356, 0.6362, 0.1138]], "relaxed_in": "r²SCAN+rVV10", "starting_structure": "a measured one from the Crystallography Open Database"}, "values": {"sites": {"C1": {"Vzz_1e21_V_per_m2": 2.71, "asymmetry": 0.37}, "C2": {"Vzz_1e21_V_per_m2": -3.36, "asymmetry": 0.06}, "C3": {"Vzz_1e21_V_per_m2": -2.5, "asymmetry": 0.24}, "C4": {"Vzz_1e21_V_per_m2": 4.58, "asymmetry": 0.23}, "C5": {"Vzz_1e21_V_per_m2": 2.67, "asymmetry": 0.21}, "C6": {"Vzz_1e21_V_per_m2": -2.53, "asymmetry": 0.69}, "C7": {"Vzz_1e21_V_per_m2": 3.03, "asymmetry": 0.05}, "C8": {"Vzz_1e21_V_per_m2": 2.89, "asymmetry": 0.04}, "C9": {"Vzz_1e21_V_per_m2": 2.84, "asymmetry": 0.17}, "C10": {"Vzz_1e21_V_per_m2": 2.63, "asymmetry": 0.52}, "C11": {"Vzz_1e21_V_per_m2": -3.38, "asymmetry": 0.07}, "C12": {"Vzz_1e21_V_per_m2": 4.55, "asymmetry": 0.19}, "C13": {"Vzz_1e21_V_per_m2": 2.79, "asymmetry": 0.61}, "C14": {"Vzz_1e21_V_per_m2": 2.66, "asymmetry": 0.42}, "H1": {"Vzz_1e21_V_per_m2": 2.65, "asymmetry": 0.07, "isotope": "2H", "quadrupole_coupling_size_MHz": 0.183, "highest_NQR_line_MHz": 0.141}, "H2": {"Vzz_1e21_V_per_m2": 2.71, "asymmetry": 0.08, "isotope": "2H", "quadrupole_coupling_size_MHz": 0.187, "highest_NQR_line_MHz": 0.144}, "H3": {"Vzz_1e21_V_per_m2": 2.34, "asymmetry": 0.03, "isotope": "2H", "quadrupole_coupling_size_MHz": 0.161, "highest_NQR_line_MHz": 0.122}, "H4": {"Vzz_1e21_V_per_m2": 2.85, "asymmetry": 0.07, "isotope": "2H", "quadrupole_coupling_size_MHz": 0.197, "highest_NQR_line_MHz": 0.151}, "H5": {"Vzz_1e21_V_per_m2": 2.86, "asymmetry": 0.08, "isotope": "2H", "quadrupole_coupling_size_MHz": 0.198, "highest_NQR_line_MHz": 0.152}, "H6": {"Vzz_1e21_V_per_m2": 2.83, "asymmetry": 0.08, "isotope": "2H", "quadrupole_coupling_size_MHz": 0.196, "highest_NQR_line_MHz": 0.151}, "H7": {"Vzz_1e21_V_per_m2": 2.71, "asymmetry": 0.08, "isotope": "2H", "quadrupole_coupling_size_MHz": 0.187, "highest_NQR_line_MHz": 0.145}, "H8": {"Vzz_1e21_V_per_m2": 2.8, "asymmetry": 0.08, "isotope": "2H", "quadrupole_coupling_size_MHz": 0.193, "highest_NQR_line_MHz": 0.149}, "H9": {"Vzz_1e21_V_per_m2": 2.64, "asymmetry": 0.07, "isotope": "2H", "quadrupole_coupling_size_MHz": 0.183, "highest_NQR_line_MHz": 0.14}, "O1": {"Vzz_1e21_V_per_m2": -17.5, "asymmetry": 0.98, "isotope": "17O", "quadrupole_coupling_size_MHz": 10.8, "highest_NQR_line_MHz": 2.87}, "O2": {"Vzz_1e21_V_per_m2": -17.5, "asymmetry": 0.99, "isotope": "17O", "quadrupole_coupling_size_MHz": 10.8, "highest_NQR_line_MHz": 2.87}, "N1": {"Vzz_1e21_V_per_m2": -8.15, "asymmetry": 0.09, "Vzz_axis": "towards a neighbouring C", "isotope": "14N", "quadrupole_coupling_size_MHz": 4.03, "highest_NQR_line_MHz": 3.12}, "N2": {"Vzz_1e21_V_per_m2": -8.22, "asymmetry": 0.09, "Vzz_axis": "towards a neighbouring C", "isotope": "14N", "quadrupole_coupling_size_MHz": 4.06, "highest_NQR_line_MHz": 3.14}, "S1": {"Vzz_1e21_V_per_m2": -23.5, "asymmetry": 0.77, "isotope": "33S", "quadrupole_coupling_size_MHz": 39.4, "highest_NQR_line_MHz": 21.5}, "S2": {"Vzz_1e21_V_per_m2": -23.5, "asymmetry": 0.76, "isotope": "33S", "quadrupole_coupling_size_MHz": 39.4, "highest_NQR_line_MHz": 21.5}}}, "ground_state": {"method": "r²SCAN+rVV10", "program": "dft", "energy_above_hull_meV_per_atom": 369, "magnetic_order": "none"}, "notes_on_the_results": {"notes": ["By Löwdin's projections, N1's p orbital along the axis of Vzz holds 1.49 electrons, and the two across it 1.10 each on average; N2's p orbital along the axis of Vzz holds 1.49 electrons, and the two across it 1.10 each on average. These counts move charge from anions to cations, so they compare only between sites with like neighbours, and to about 0.03 electron. In our tests such counts followed large changes of a gradient, but not always those of about 10%.", "Where the asymmetry is near 1, Vzz's sign and axis say little.", "The remaining notes are on the crystal's structure and ground state.", "Its volume ends 7% smaller than in the measured structure from which it began. The calculation leaves out thermal and zero-point expansion.", "In our tests on crystals of molecules, so narrow a gap in r²SCAN+rVV10 was typically 25 to 40% narrower than HSE06's, which may itself be too narrow."]}, "run_times": {"this_property": ["r²SCAN+rVV10 single point with electric field gradients (58 atoms, 72 k-points): 47 s on 16 vCPUs (Intel Xeon).", "r²SCAN+rVV10 single point (58 atoms, 72 k-points): 92 s on 16 vCPUs (Intel Xeon).", "Together these used 37 vCPU-minutes."]}}